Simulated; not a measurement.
{"formula": "SrCuAu11", "space_group": "C2/m", "property": "relaxed structure and formation energy", "method": {"name": "r²SCAN", "program": "dft", "known_error": "On alloys and other crystals with few anions or none in our tests, it missed measured formation enthalpies by 0.05 eV per atom and volumes by 1.5% on average. Its competing phases and elements may have used any of our builds. Put on one zero, their energies agreed within 0.13 meV per atom in nine of ten, but about one magnetic run in fifty ended in another state."}, "notes": ["A learned potential took the relaxation's first steps, and DFT finished it. No distortion of lower symmetry was looked for, except any that an order of spins or orbitals brings, so the crystal may be unstable against one.", "The values with spin–orbit coupling rest on a further run, with no atom moved. All the others leave it out.", "The hull is built from a list of measured and predicted phases of these elements, in the same method. Most of those were relaxed by a learned potential and then loosely by DFT, which in a few left the potential's cell as it was.", "In our tests the cohesive energies of 22 transition metals missed by 0.4 eV per atom on average, and a compound carries its elements' errors in proportion.", "The states at the Fermi level are averaged over about 0.1 eV.", "A label such as Au1 counts that element's sites, in the structure's order.", "The formation energy is relative to fcc Sr (ferromagnetic in r²SCAN, unlike the real metal; the moments lower that metal by about 8 meV per Sr atom), fcc Cu and fcc Au.", "Our list of phases has no other structure of this formula, so none was compared."], "structure": {"cell": {"a": 5.583, "b": 13.335, "c": 7.089, "beta": 111.87}, "sites": [["Sr", "2a", 0, 0, 0], ["Cu", "2d", 0, 0.5, 0.5], ["Au", "2c", 0, 0, 0.5], ["Au", "4e", 0.25, 0.25, 0], ["Au", "8j", 0.099, 0.3936, 0.2217], ["Au", "8j", 0.1887, 0.1698, 0.3553]], "relaxed_in": "r²SCAN", "before_relaxation": {"source": "a calculated one from the Alexandria database", "space_group": "C2/m", "cell": {"a": 5.552, "b": 13.606, "c": 7.266, "beta": 112.24}, "sites": [["Sr", "2a", 0, 0, 0], ["Cu", "2d", 0, 0.5, 0.5], ["Au", "2c", 0, 0, 0.5], ["Au", "4e", 0.25, 0.25, 0], ["Au", "8j", 0.1002, 0.3938, 0.2206], ["Au", "8j", 0.1913, 0.1707, 0.3574]]}}, "values": {"formation_energy_eV_per_atom": -0.223, "energy_above_hull_meV_per_atom": 10, "cohesive_energy_eV_per_atom": 3.56, "band_gap_eV": 0.0, "states_at_fermi_level_per_eV_per_atom": 0.24, "unenhanced_sommerfeld_coefficient_mJ_per_K2_per_mol_of_atoms": 0.57, "density_g_per_cm3": 15.72, "volume_Å3_per_atom": 18.84, "magnetic_order": "none", "formation_energy_with_spin_orbit_eV_per_atom": -0.223, "band_gap_with_spin_orbit_eV": 0.0, "states_at_fermi_level_with_spin_orbit_per_eV_per_atom": 0.26, "dimensions_of_bonding": 3, "is_polar": false, "nearest_neighbours_Å": {"Cu–Au": 2.65, "Au–Au": 2.76, "Sr–Au": 3.26}, "neighbours": {"Sr": "18 Au at 3.26 to 3.61 Å and 2 Cu at 3.60 Å", "Cu": "10 Au (4 at 2.65, 2 at 2.79 and 4 at 2.81 Å) and 2 Sr at 3.60 Å [icosahedron]", "Au1": "8 Au (4 at 2.76 and 4 at 2.84 Å), 2 Cu at 2.79 Å and 2 Sr at 3.54 Å [icosahedron]", "Au2": "10 Au at 2.77 to 2.98 Å and 2 Sr at 3.61 Å [icosahedron]", "Au3": "1 Cu at 2.65 Å, 9 Au at 2.76 to 3.18 Å and 2 Sr at 3.43 and 3.48 Å [distorted icosahedron]", "Au4": "1 Cu at 2.81 Å, 12 Au at 2.84 to 3.52 Å and 1 Sr at 3.26 Å"}, "lowest_mixture_of_other_formulas": [{"formula": "Sr2Au17", "space_group": "R-3m", "share_of_atoms": 0.731, "formation_energy_eV_per_atom": -0.305, "structure_is_from": "Alexandria"}, {"formula": "CuAu2", "space_group": "I4/mmm", "share_of_atoms": 0.231, "formation_energy_eV_per_atom": -0.046, "structure_is_from": "Alexandria"}, {"formula": "Au", "share_of_atoms": 0.038}], "energy_above_that_mixture_meV_per_atom": 10}, "notes_on_the_results": {"notes": ["The relaxed crystal is itself among the listed phases, one from Alexandria.", "No lower state came from starting with parallel spins."]}, "run_times": {"relaxation_and_ground_state": ["The learned potential PET-MAD, first guess at the structure, which DFT may not use (13 atoms): 13 s on 4 vCPUs (Intel Xeon).", "r²SCAN single point, 2 runs (13 atoms): 18 s (160 k-points, light settings) and 22 s (40 k-points, spin-polarised) on 4 vCPUs (AMD EPYC).", "r²SCAN single point, 3 runs (13 atoms): from 14 s (160 k-points, spin-polarised, light settings) to 26 s (420 k-points) on 16 vCPUs, summing to 55 s.", "r²SCAN relaxation, 2 runs (13 atoms): 21 s (192 k-points, 7 steps) and 37 s (420 k-points, 5 steps) on 16 vCPUs (AMD EPYC).", "r²SCAN single point with band energies (13 atoms, 240 k-points, bands at 294 k-points): 40 s on 16 vCPUs (AMD EPYC).", "r²SCAN single point with density of states (13 atoms, 80 k-points, 640-point k-mesh for the density of states): 13 s on 16 vCPUs (AMD EPYC).", "r²SCAN+SOC single point with density of states (13 atoms, 80 k-points, 640-point k-mesh for the density of states): 80 s on 16 vCPUs (AMD EPYC).", "Together these used 69 vCPU-minutes."]}}